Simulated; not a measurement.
{"formula": "Na2PtH6", "space_group": "Fm-3m", "property": "electronic permittivity and Born charges", "method": {"name": "HSE06 perturbation theory, with the ions held, on the structure from r²SCAN", "program": "dft", "known_error": "In our tests of HSE06 on 19 crystals without moments, the electronic permittivity was typically 2% from the measured one, and at worst 35% too low."}, "notes": ["The indices and the reflectance, at normal incidence, hold well below the gap and above the vibrations, and the polarisability is by Clausius and Mossotti's relation.", "Tensors have x along a and y in the plane of a and b, and a Born tensor is that of the atom at its site's listed position, with a row for each direction of the field.", "The structure's stability wasn't tested in HSE06.", "The values leave out spin–orbit coupling.", "The remaining notes are on the crystal's structure and ground state.", "The gap in r²SCAN is typically 20 to 30% too narrow, by our tests.", "With spin–orbit coupling a gap in r²SCAN is usually too narrow, so it needn't be nearer the real one than the gap without."], "structure": {"cell": {"a": 7.266}, "sites": [["Na", "8c", 0.25, 0.25, 0.25], ["Pt", "4a", 0, 0, 0], ["H", "24e", 0.2251, 0, 0]], "relaxed_in": "r²SCAN", "starting_structure": "a calculated one from the Materials Project"}, "values": {"electronic_permittivity": 3.1, "refractive_index": 1.76, "principal_refractive_indices": [1.761, 1.761, 1.761], "birefringence": 0.0, "reflectance_below_the_gap": 0.076, "electronic_polarisability_Å3_per_formula_unit": 9.42, "electronic_permittivity_tensor": [[3.1, 0, 0], [0, 3.1, 0], [0, 0, 3.1]], "born_charges_e": [{"site": "Na", "mean": 1.04}, {"site": "Pt", "mean": -0.61}, {"site": "H", "mean": -0.25, "tensor": [[-0.94, 0, 0], [0, 0.1, 0], [0, 0, 0.1]]}]}, "ground_state": {"method": "r²SCAN", "program": "dft", "energy_above_hull_meV_per_atom": 0, "magnetic_order": "none"}, "run_times": {"this_property": ["HSE06 single point (9 atoms, 3×3×3 k-mesh): 4 s on 16 vCPUs (AMD EPYC).", "HSE06 DFPT permittivity and Born charges with their ground state (9 atoms, 3×3×3 k-mesh, further k-points of its own for the field's response): 11 s on 16 vCPUs (AMD EPYC).", "Together these used 4.0 vCPU-minutes."]}}